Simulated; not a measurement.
{"series": "Ions by the loss of Me from MMe3(NH2), in the gas", "what_changes": "the central atom, M", "about": "These values are gathered from the members' own records, and the series may have further members that aren't given here. A pair of members is compared in the methods that have both. The methods disagree on it if two put it in opposite orders, each by more than any stated margin, and it's otherwise too close to tell if one is within that margin. Signs are counted likewise. A percentage is null where the mean size is within the margin. Agreement between methods doesn't show that they're right.", "quantities": [{"quantity": "the threshold at 0 K of dissociative attachment, with the electron on what is lost, in eV", "methods_and_checks": ["A threshold is the least energy that an electron has to bring for the parts at rest, with no barrier or resonance calculated, and a negative one means that the step gives out energy. Single points in PySCF, in a triple-zeta basis with diffuse functions (quadruple zeta for CCSD(T)), on ωB97X-D3(BJ) structures, with a shared spin–orbit shift and, unless the value is vertical, zero-point energy. A member may never have been made. Each ion has the lowest form that any start reached. Other isomers weren't searched for, and may lie lower. Thresholds of attachment aren't checked against measurements."], "members": [{"member": "e⁻ + PtMe3(NH2) → PtMe2(NH2) + CH3⁻", "ωB97M-V": 1.93, "PBE0-D3(BJ)": 2.0, "r²SCAN-D4": 1.96, "B2GP-PLYP-D3(BJ)": 2.1, "CCSD(T)": 2.03}, {"member": "e⁻ + SiMe3(NH2) → SiMe2(NH2) + CH3⁻", "ωB97M-V": 3.92, "PBE0-D3(BJ)": 3.81, "r²SCAN-D4": 3.69, "B2GP-PLYP-D3(BJ)": 3.84, "CCSD(T)": 3.84}, {"member": "e⁻ + GeMe3(NH2) → GeMe2(NH2) + CH3⁻", "ωB97M-V": 3.27, "PBE0-D3(BJ)": 3.29, "r²SCAN-D4": 3.15, "B2GP-PLYP-D3(BJ)": 3.33, "CCSD(T)": 3.33}, {"member": "e⁻ + SnMe3(NH2) → SnMe2(NH2) + CH3⁻", "ωB97M-V": 2.82, "PBE0-D3(BJ)": 2.83, "r²SCAN-D4": 2.67, "B2GP-PLYP-D3(BJ)": 2.84, "CCSD(T)": 2.85}], "agreement": {"margin": 0.05, "all methods": {"on_each_member's_sign": {"agree": 4, "disagree": 0}, "on_each_pair's_order": {"agree": 6, "disagree": 0}}, "PBE0-D3(BJ) against ωB97M-V": {"on_each_member's_sign": {"agree": 4, "disagree": 0}, "on_each_pair's_order": {"agree": 6, "disagree": 0}, "mean_difference": -0.0025, "mean_absolute_difference_as_percent_of_the_mean_size": 1.8, "mean_absolute_difference_in_changes_between_members_as_percent_of_their_mean_size": 8.6}, "r²SCAN-D4 against ωB97M-V": {"on_each_member's_sign": {"agree": 4, "disagree": 0}, "on_each_pair's_order": {"agree": 6, "disagree": 0}, "mean_difference": -0.117, "mean_absolute_difference_as_percent_of_the_mean_size": 4.4, "mean_absolute_difference_in_changes_between_members_as_percent_of_their_mean_size": 12.6}, "B2GP-PLYP-D3(BJ) against ωB97M-V": {"on_each_member's_sign": {"agree": 4, "disagree": 0}, "on_each_pair's_order": {"agree": 6, "disagree": 0}, "mean_difference": 0.0425, "mean_absolute_difference_as_percent_of_the_mean_size": 2.8, "mean_absolute_difference_in_changes_between_members_as_percent_of_their_mean_size": 12.3}, "CCSD(T) against ωB97M-V": {"on_each_member's_sign": {"agree": 4, "disagree": 0}, "on_each_pair's_order": {"agree": 6, "disagree": 0}, "mean_difference": 0.0275, "mean_absolute_difference_as_percent_of_the_mean_size": 2.3, "mean_absolute_difference_in_changes_between_members_as_percent_of_their_mean_size": 8.9}}}, {"quantity": "the threshold at 0 K of dissociative ionisation, in eV", "methods_and_checks": ["A threshold is the least energy that an electron has to bring for the parts at rest, with no barrier or resonance calculated, and a negative one means that the step gives out energy. Single points in PySCF, in a triple-zeta basis with diffuse functions (quadruple zeta for CCSD(T)), on ωB97X-D3(BJ) structures, with a shared spin–orbit shift and, unless the value is vertical, zero-point energy. A member may never have been made. Each ion has the lowest form that any start reached. Other isomers weren't searched for, and may lie lower. The check that follows covers only the members that are marked as within it. On 16 measured thresholds of dissociative ionisation (of halomethanes, three hydrides and three carbonyls), ωB97M-V is off by a mean of 0.25 eV (2.1%), which passes the limit of 3% that was set beforehand, as do its trends."], "members": [{"member": "e⁻ + PtMe3(NH2) → PtMe2(NH2)⁺ + CH3 + 2 e⁻", "ωB97M-V": 9.34, "PBE0-D3(BJ)": 9.21, "r²SCAN-D4": 9.06, "B2GP-PLYP-D3(BJ)": 9.26, "CCSD(T)": 9.37}, {"member": "e⁻ + SiMe3(NH2) → SiMe2(NH2)⁺ + CH3 + 2 e⁻", "ωB97M-V": 9.51, "PBE0-D3(BJ)": 9.47, "r²SCAN-D4": 9.34, "B2GP-PLYP-D3(BJ)": 9.43, "CCSD(T)": 9.6}, {"member": "e⁻ + GeMe3(NH2) → GeMe2(NH2)⁺ + CH3 + 2 e⁻", "ωB97M-V": 9.24, "PBE0-D3(BJ)": 9.17, "r²SCAN-D4": 9.07, "B2GP-PLYP-D3(BJ)": 9.19, "CCSD(T)": 9.33}, {"member": "e⁻ + SnMe3(NH2) → SnMe2(NH2)⁺ + CH3 + 2 e⁻", "ωB97M-V": 9.06, "PBE0-D3(BJ)": 8.94, "r²SCAN-D4": 8.83, "B2GP-PLYP-D3(BJ)": 8.95, "CCSD(T)": 9.11}], "agreement": {"margin": 0.05, "all methods": {"on_each_member's_sign": {"agree": 4, "disagree": 0}, "on_each_pair's_order": {"agree": 5, "disagree": 0, "too_close_to_tell": 1}}, "PBE0-D3(BJ) against ωB97M-V": {"on_each_member's_sign": {"agree": 4, "disagree": 0}, "on_each_pair's_order": {"agree": 5, "disagree": 0, "too_close_to_tell": 1}, "mean_difference": -0.09, "mean_absolute_difference_as_percent_of_the_mean_size": 1.0, "mean_absolute_difference_in_changes_between_members_as_percent_of_their_mean_size": 22.1}, "r²SCAN-D4 against ωB97M-V": {"on_each_member's_sign": {"agree": 4, "disagree": 0}, "on_each_pair's_order": {"agree": 5, "disagree": 0, "too_close_to_tell": 1}, "mean_difference": -0.212, "mean_absolute_difference_as_percent_of_the_mean_size": 2.3, "mean_absolute_difference_in_changes_between_members_as_percent_of_their_mean_size": 26.9}, "B2GP-PLYP-D3(BJ) against ωB97M-V": {"on_each_member's_sign": {"agree": 4, "disagree": 0}, "on_each_pair's_order": {"agree": 6, "disagree": 0}, "mean_difference": -0.08, "mean_absolute_difference_as_percent_of_the_mean_size": 0.9, "mean_absolute_difference_in_changes_between_members_as_percent_of_their_mean_size": 12.4}, "CCSD(T) against ωB97M-V": {"on_each_member's_sign": {"agree": 4, "disagree": 0}, "on_each_pair's_order": {"agree": 5, "disagree": 0, "too_close_to_tell": 1}, "mean_difference": 0.065, "mean_absolute_difference_as_percent_of_the_mean_size": 0.7, "mean_absolute_difference_in_changes_between_members_as_percent_of_their_mean_size": 15.2}}}, {"quantity": "the threshold at 0 K of dissociative attachment, with the electron on what remains, in eV", "methods_and_checks": ["A threshold is the least energy that an electron has to bring for the parts at rest, with no barrier or resonance calculated, and a negative one means that the step gives out energy. Single points in PySCF, in a triple-zeta basis with diffuse functions (quadruple zeta for CCSD(T)), on ωB97X-D3(BJ) structures, with a shared spin–orbit shift and, unless the value is vertical, zero-point energy. A member may never have been made. Each ion has the lowest form that any start reached. Other isomers weren't searched for, and may lie lower. Thresholds of attachment aren't checked against measurements."], "members": [{"member": "e⁻ + PtMe3(NH2) → PtMe2(NH2)⁻ + CH3", "ωB97M-V": -0.08, "PBE0-D3(BJ)": 0.02, "r²SCAN-D4": 0.0, "B2GP-PLYP-D3(BJ)": -0.03, "CCSD(T)": -0.1}, {"member": "e⁻ + SiMe3(NH2) → SiMe2(NH2)⁻ + CH3", "ωB97M-V": 3.14, "PBE0-D3(BJ)": 3.11, "r²SCAN-D4": 2.99, "B2GP-PLYP-D3(BJ)": 3.12, "CCSD(T)": 3.07}, {"member": "e⁻ + GeMe3(NH2) → GeMe2(NH2)⁻ + CH3", "ωB97M-V": 2.09, "PBE0-D3(BJ)": 2.12, "r²SCAN-D4": 1.91, "B2GP-PLYP-D3(BJ)": 2.11, "CCSD(T)": 2.1}, {"member": "e⁻ + SnMe3(NH2) → SnMe2(NH2)⁻ + CH3", "ωB97M-V": 1.24, "PBE0-D3(BJ)": 1.24, "r²SCAN-D4": 1.0, "B2GP-PLYP-D3(BJ)": 1.17, "CCSD(T)": 1.2}], "agreement": {"margin": 0.05, "all methods": {"on_each_member's_sign": {"agree": 3, "disagree": 0, "too_close_to_tell": 1}, "on_each_pair's_order": {"agree": 6, "disagree": 0}}, "PBE0-D3(BJ) against ωB97M-V": {"on_each_member's_sign": {"agree": 3, "disagree": 0, "too_close_to_tell": 1}, "on_each_pair's_order": {"agree": 6, "disagree": 0}, "mean_difference": 0.025, "mean_absolute_difference_as_percent_of_the_mean_size": 2.4, "mean_absolute_difference_in_changes_between_members_as_percent_of_their_mean_size": 4.0}, "r²SCAN-D4 against ωB97M-V": {"on_each_member's_sign": {"agree": 3, "disagree": 0, "too_close_to_tell": 1}, "on_each_pair's_order": {"agree": 6, "disagree": 0}, "mean_difference": -0.122, "mean_absolute_difference_as_percent_of_the_mean_size": 9.9, "mean_absolute_difference_in_changes_between_members_as_percent_of_their_mean_size": 9.4}, "B2GP-PLYP-D3(BJ) against ωB97M-V": {"on_each_member's_sign": {"agree": 3, "disagree": 0, "too_close_to_tell": 1}, "on_each_pair's_order": {"agree": 6, "disagree": 0}, "mean_difference": -0.005, "mean_absolute_difference_as_percent_of_the_mean_size": 2.4, "mean_absolute_difference_in_changes_between_members_as_percent_of_their_mean_size": 3.8}, "CCSD(T) against ωB97M-V": {"on_each_member's_sign": {"agree": 4, "disagree": 0}, "on_each_pair's_order": {"agree": 6, "disagree": 0}, "mean_difference": -0.03, "mean_absolute_difference_as_percent_of_the_mean_size": 2.1, "mean_absolute_difference_in_changes_between_members_as_percent_of_their_mean_size": 2.5}}}]}